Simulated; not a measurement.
{"formula": "Cs2SrCu2Cl6", "space_group": "C2/m", "property": "refractive index and optical absorption", "method": {"name": "r²SCAN+rVV10 by independent particles, moved to HSE06's gap, without excitons, local fields, phonons or spin–orbit coupling", "program": "dft", "known_error": "In our tests on 54 crystals with direct gaps over 1.2 eV, it missed the refractive index measured below the gap by 3% on average, while Abbe numbers were about a quarter too high, and absorption near the edge was often only half the measured."}, "notes": ["The onsets rest on HSE06's gap, which is too narrow in such halides, and leave out excitons, which lower a real edge and so take back part of that error. In our tests on five, that gap lay from 1.5 eV under the measured edge of absorption to 0.3 above it.", "The remaining notes are on the crystal's structure and ground state.", "r²SCAN binds monovalent Cu in halides too weakly against divalent Cu and the metal, by 0.3 to 0.5 eV for each Cu atom in our tests against measurement. So it makes the real CuCl, CuBr and CuI unstable, and halides with less Cu too stable.", "r²SCAN+rVV10 puts Cu's and Ag's filled d levels too high, so such a compound's gap is typically 1 to 2 eV too narrow, and can close."], "values": {"refractive_index_at_long_wavelengths": 1.7, "electronic_permittivity": 2.89, "refractive_index_at_589_nm": 1.73, "refractive_index_at_589_nm_by_polarisation": {"along c": 1.71, "along b": 1.73, "perpendicular to the bc plane": 1.74}, "birefringence_at_long_wavelengths": 0.025, "birefringence_at_589_nm": 0.025, "abbe_number": 36, "onset_of_direct_absorption_at_1_per_μm_eV": 4.43, "onset_above_band_gap_eV": 0.2, "onset_of_direct_absorption_at_10_per_μm_eV": 5.05, "direct_absorption_at_589_nm_per_μm": 0, "efficiency_of_an_ideal_solar_cell_0.5_μm_thick_by_direct_absorption_percent": 0.0}, "structure": {"cell": {"a": 13.102, "b": 7.546, "c": 7.766, "beta": 121.26}, "sites": [["Cs", "4i", 0.234, 0, 0.7169], ["Sr", "2a", 0, 0, 0], ["Cu", "4i", 0.4465, 0, 0.3037], ["Cl", "4i", 0.2524, 0, 0.1945], ["Cl", "8j", 0.0354, 0.2509, 0.298]], "relaxed_in": "r²SCAN+rVV10", "starting_structure": "a calculated one from the Alexandria database"}, "ground_state": {"method": "r²SCAN+rVV10", "program": "dft", "energy_above_hull_meV_per_atom": 48, "magnetic_order": "none"}, "notes_on_the_results": {"notes": ["Every transition is moved up by 1.42 eV, which makes the least direct gap 4.30 eV, as in HSE06. The band gap in HSE06 is 4.23 eV, and without phonons nothing is absorbed between the two.", "The transition across r²SCAN+rVV10's least direct gap, at Γ, is forbidden or nearly so: its Kane energy 2|p|²/m is under 0.01 eV. The first transition at that point whose mean Kane energy is 1 eV or more lies 2.79 eV higher.", "Some polarisation reaches 1 per μm at 4.36 eV, and at 4.71 eV all of them do, a spread of 0.34 eV. The first polarisation lies along b and the last nearly perpendicular to the ab plane, 90° apart.", "Up to 11 eV, the mean ε₂, smoothed by 0.1 eV, has peaks of 1.2 at 5.3 eV, 1.4 at 6.5 eV and 4.1 at 9.2 eV."]}, "run_times": {"this_property": ["HSE06 single point with band energies (11 atoms, 3×3×3 k-mesh, bands at 6 k-points): 21 s on 16 vCPUs (Intel Xeon).", "r²SCAN+rVV10 single point with independent-particle optics (11 atoms, 48 k-points, 117 bands, k·p interpolation between the k-points): 66 s on 4 vCPUs (Intel Xeon).", "r²SCAN+rVV10 single point with independent-particle optics (11 atoms, 48 k-points, 1 k-point for the optics, 30 empty bands): 45 s on 4 vCPUs (Intel Xeon).", "Together these used 13 vCPU-minutes."]}}